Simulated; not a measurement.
{"formula": "LaRhZn", "space_group": "Pnma", "property": "relaxed structure and formation energy", "method": {"name": "r²SCAN", "program": "dft", "known_error": "On alloys and other crystals with few anions or none in our tests, it missed measured formation enthalpies by 0.05 eV per atom and volumes by 1.5% on average. Its competing phases and elements may have used any of our builds. Put on one zero, their energies agreed within 0.13 meV per atom in nine of ten, but about one magnetic run in fifty ended in another state."}, "notes": ["A learned potential took the relaxation's first steps, and DFT finished it. No distortion of lower symmetry was looked for, except any that an order of spins or orbitals brings, so the crystal may be unstable against one.", "The hull is built from a list of measured and predicted phases of these elements, in the same method. Most of those were relaxed by a learned potential and then loosely by DFT, which in a few left the potential's cell as it was.", "In our tests the cohesive energies of 22 transition metals missed by 0.4 eV per atom on average, and a compound carries its elements' errors in proportion.", "The states at the Fermi level are averaged over about 0.1 eV.", "A crystal with this formula and space group has been made, but this one began from another, predicted structure, and needn't have the same arrangement of atoms.", "The formation energy is relative to double hcp La, fcc Rh and hcp Zn."], "values": {"formation_energy_eV_per_atom": -0.697, "energy_above_hull_meV_per_atom": 7, "cohesive_energy_eV_per_atom": 4.31, "band_gap_eV": 0.0, "states_at_fermi_level_per_eV_per_atom": 0.49, "unenhanced_sommerfeld_coefficient_mJ_per_K2_per_mol_of_atoms": 1.15, "density_g_per_cm3": 8.29, "volume_Å3_per_atom": 20.52, "magnetic_order": "none", "dimensions_of_bonding": 3, "is_polar": false, "nearest_neighbours_Å": {"Rh–Zn": 2.68, "La–Rh": 2.98}, "neighbours": {"La": "5 Rh (2 at 2.98, 1 at 3.01 and 2 at 3.02 Å), 6 Zn at 3.17 to 3.57 Å and 4 La (2 at 3.73 and 2 at 3.79 Å)", "Rh": "4 Zn (2 at 2.68, 1 at 2.71 and 1 at 2.81 Å) and 5 La (2 at 2.98, 1 at 3.01 and 2 at 3.02 Å)", "Zn": "4 Rh (2 at 2.68, 1 at 2.71 and 1 at 2.81 Å), 2 Zn at 2.96 Å and 6 La at 3.17 to 3.57 Å [distorted cuboctahedron]"}, "lowest_mixture_of_other_formulas": [{"formula": "LaRhZn2", "space_group": "Pnma", "share_of_atoms": 0.667, "formation_energy_eV_per_atom": -0.626, "structure_is_from": "our own calculations"}, {"formula": "LaRh", "space_group": "P6_3/mmc", "share_of_atoms": 0.333, "formation_energy_eV_per_atom": -0.812, "structure_is_from": "Alexandria"}], "energy_above_that_mixture_meV_per_atom": -9}, "structure": {"cell": {"a": 7.155, "b": 4.13, "c": 8.33}, "sites": [["La", "4c", 0.0399, 0.25, 0.1873], ["Rh", "4c", 0.2591, 0.25, 0.8784], ["Zn", "4c", 0.1314, 0.25, 0.5596]], "relaxed_in": "r²SCAN", "before_relaxation": {"source": "a calculated one from the Alexandria database", "space_group": "Pnma", "cell": {"a": 7.18, "b": 4.173, "c": 8.37}, "sites": [["La", "4c", 0.0384, 0.25, 0.1876], ["Rh", "4c", 0.2576, 0.25, 0.8792], ["Zn", "4c", 0.1345, 0.25, 0.5613]]}}, "notes_on_the_results": {"notes": ["The crystal lies 7 meV per atom above another structure of this formula, one from the Materials Project in space group Pnma too but with its atoms arranged differently. That structure has a formation energy of −0.704 eV per atom and 20.6 Å³ per atom, and is listed with 24 atoms in its primitive cell. On its own mesh of k-points, that structure's gap is zero in r²SCAN.", "The relaxed crystal is itself among the listed phases.", "No lower state came from starting with parallel or opposed spins."]}, "run_times": {"relaxation_and_ground_state": ["The learned potential PET-MAD, first guess at the structure, which DFT may not use (12 atoms): 15 s on 4 vCPUs (Intel Xeon).", "r²SCAN single point, 7 runs (12 atoms): from 10 s (144 k-points, light settings) to 97 s (144 k-points, spin-polarised, light settings) on 4 vCPUs, summing to 5.0 min.", "r²SCAN single point, 4 runs: from 11 s (12 atoms, 360 k-points) to 27 s (24 atoms, 72 k-points, spin-polarised, light settings) on 16 vCPUs (Intel Xeon), summing to 76 s.", "r²SCAN relaxation (12 atoms, 168 k-points, 6 steps): 24 s on 16 vCPUs (Intel Xeon).", "r²SCAN single point with band energies (12 atoms, 200 k-points, bands at 186 k-points): 12 s on 16 vCPUs (Intel Xeon).", "Together these used 51 vCPU-minutes."]}}